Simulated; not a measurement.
{"formula": "Sr3AlAs3", "space_group": "Pnma", "property": "electric field gradients and quadrupole couplings", "method": {"name": "r²SCAN+rVV10", "program": "dft", "known_error": "In our tests on 74 crystals, 83 quadrupole couplings of various elements lay typically 10% from the measured ones, and within 25% four times in five, though small ones can be far off."}, "notes": ["The gradients are for atoms at rest. Vzz is the tensor's principal value of largest size. A coupling is the size of eQVzz/h, for the isotope's tabulated quadrupole moment Q (Stone, IAEA, INDC(NDS)-0833, 2021). A site's number counts its element's sites in the structure's order."], "caution": "Some of these results are doubtful; see the notes after them.", "structure": {"cell": {"a": 12.951, "b": 4.364, "c": 13.847}, "sites": [["Sr", "4c", 0.0761, 0.25, 0.105], ["Sr", "4c", 0.2752, 0.25, 0.292], ["Sr", "4c", 0.3612, 0.25, -0.0018], ["Al", "4c", 0.0593, 0.25, 0.7043], ["As", "4c", 0.0379, 0.25, 0.3454], ["As", "4c", 0.0934, 0.25, 0.8817], ["As", "4c", 0.2348, 0.25, 0.6261]], "relaxed_in": "r²SCAN+rVV10", "starting_structure": "a guess, made by putting other elements into another crystal's structure, and relaxing or resizing it with learned potentials"}, "values": {"sites": {"Sr1": {"Vzz_1e21_V_per_m2": 3.03, "asymmetry": 0.47, "isotope": "87Sr", "quadrupole_coupling_size_MHz": 22.4, "highest_NQR_line_MHz": 3.66}, "Sr2": {"Vzz_1e21_V_per_m2": 6.22, "asymmetry": 0.18, "isotope": "87Sr", "quadrupole_coupling_size_MHz": 45.9, "highest_NQR_line_MHz": 7.63}, "Sr3": {"Vzz_1e21_V_per_m2": 4.65, "asymmetry": 0.24, "isotope": "87Sr", "quadrupole_coupling_size_MHz": 34.3, "highest_NQR_line_MHz": 5.69}, "Al": {"Vzz_1e21_V_per_m2": -1.02, "asymmetry": 0.45, "isotope": "27Al", "quadrupole_coupling_size_MHz": 3.62, "highest_NQR_line_MHz": 1.05}, "As1": {"Vzz_1e21_V_per_m2": 12.2, "asymmetry": 0.96, "Vzz_axis": "along b", "isotope": "75As", "quadrupole_coupling_size_MHz": 92.0, "highest_NQR_line_MHz": 52.5}, "As2": {"Vzz_1e21_V_per_m2": 14.1, "asymmetry": 0.45, "Vzz_axis": "at 17° to its shortest bond (to Al)", "isotope": "75As", "quadrupole_coupling_size_MHz": 106, "highest_NQR_line_MHz": 54.8}, "As3": {"Vzz_1e21_V_per_m2": 12.1, "asymmetry": 0.17, "Vzz_axis": "towards a neighbouring Al", "isotope": "75As", "quadrupole_coupling_size_MHz": 90.8, "highest_NQR_line_MHz": 45.6}}}, "ground_state": {"method": "r²SCAN+rVV10", "program": "dft", "energy_above_hull_meV_per_atom": 14, "magnetic_order": "none"}, "notes_on_the_results": {"notes": ["By Löwdin's projections, As1's p orbital along the axis of Vzz holds 1.20 electrons, and the two across it 1.40 each on average; As2's p orbital along the axis of Vzz holds 1.20 electrons, and the two across it 1.42 each on average; As3's p orbital along the axis of Vzz holds 1.20 electrons, and the two across it 1.41 each on average. These counts move charge from anions to cations, so they compare only between sites with like neighbours, and to about 0.03 electron. In our tests such counts followed large changes of a gradient, but not always those of about 10%.", "Where the asymmetry is near 1, Vzz's sign and axis say little.", "The remaining notes are on the crystal's structure and ground state.", "The crystal lies 14 meV per atom above another structure of this formula, a measured one (COD 1540506) in space group Cmce.", "At its size, the gap in r²SCAN+rVV10 is typically 20 to 40% too narrow, by our tests, and can be under half the real one."]}, "run_times": {"this_property": ["r²SCAN+rVV10 single point with electric field gradients (28 atoms, 48 k-points): 19 s on 16 vCPUs (AMD EPYC).", "r²SCAN+rVV10 single point (28 atoms, 48 k-points): 33 s on 16 vCPUs (AMD EPYC).", "Together these used 14 vCPU-minutes."]}}